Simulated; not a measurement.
{"formula": "ZrTiPt6", "space_group": "P4/mmm", "property": "orbital make-up of the electronic states", "method": {"name": "r²SCAN, with Löwdin's projections of the states", "program": "our DFT code", "known_error": "In our tests on 61 crystals, our DFT code and VASP agreed within 0.05 eV on a centre and 1 point on a share nine times in ten, but another choice of orbitals often changes a share by 10 to 60% of itself, and typically moves a centre by 0.1 eV, or by 0.3 for an early metal's d and 0.7 for a metal's p."}, "notes": ["Our DFT code projects the states on free atoms' orbitals, made orthogonal by Löwdin's method, and our own script averages over energy, so counts and shares are approximate.", "A shell's centre is the mean energy of the middle 80% of its filled states, over all its element's atoms, and its marks are the means around their 10% and 90% points. Its count includes its share of the bonds, so a formally empty shell has one too.", "Energies are from the Fermi level, and states are counted down to −12 eV, or −17 for Zr 4d and Ti 3d. A shell may have gaps between its marks, so its centre is a mean and needn't be a level. Weight in a distant band can pull a mark far out, and the centre too.", "Densities of states are of both spins, and are converged to about 5%, except beside narrow peaks and in dips. Those at the Fermi level are averaged over about 0.1 eV, so beside a steep edge they take in its tail.", "The rest of the states lies in shells that aren't named, such as most elements' outer s, or in no orbital, as between the atoms. Most metals' empty p shells aren't projected on, so their neighbours' counts and shares take in part of that weight.", "These states are calculated without spin–orbit coupling, which would split Pt 5d."], "values": {"filled_shells": {"Zr 4d": {"electrons_per_atom": 2.9, "centre_eV": -4.37, "lower_mark_eV": -6.9, "upper_mark_eV": -1.7}, "Ti 3d": {"electrons_per_atom": 2.7, "centre_eV": -3.6, "lower_mark_eV": -6.6, "upper_mark_eV": -1.3}, "Pt 5d": {"electrons_per_atom": 9.0, "centre_eV": -4.21, "lower_mark_eV": -6.5, "upper_mark_eV": -1.7}}, "states_at_the_fermi_level_per_eV_per_atom": 0.16, "mean_states_per_eV_per_atom_in_ranges_from_the_fermi_level": {"−1.5 to 0 eV": 0.41, "−0.3 to 0 eV": 0.095, "0 to 0.3 eV": 0.46, "0 to 1.5 eV": 1.21}, "shares_at_the_fermi_level_percent": {"Ti 3d": 56, "Pt 5d": 21, "Zr 4d": 11, "the rest": 12}, "states_at_the_fermi_level_per_eV_per_atom_of_its_element": {"Zr 4d": 0.14, "Ti 3d": 0.72, "Pt 5d": 0.046}}, "structure": {"cell": {"a": 3.975, "c": 7.936}, "sites": [["Zr", "1a", 0, 0, 0], ["Ti", "1b", 0, 0, 0.5], ["Pt", "1c", 0.5, 0.5, 0], ["Pt", "1d", 0.5, 0.5, 0.5], ["Pt", "4i", 0, 0.5, 0.2572]], "relaxed_in": "r²SCAN", "starting_structure": "a calculated one from the Alexandria database"}, "ground_state": {"method": "r²SCAN", "program": "our DFT code", "energy_above_hull_meV_per_atom": 14, "magnetic_order": "none"}, "notes_on_the_results": {"notes": ["Within 1.5 eV of the Fermi level the density of states, per eV and atom and averaged over about 0.1 eV, is highest (1.99) at +0.50 eV. It stays above half of that from +0.28 to +1.38 eV. Within 1.5 eV of the Fermi level it is lowest (0.074) at −0.15 eV."]}, "run_times": {"this_property": ["Our DFT code, r²SCAN single point with density of states (8 atoms, 405 k-points, 2,601-point k-mesh for the density of states): 17 s on 16 vCPUs (AMD EPYC)."]}}